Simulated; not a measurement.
{"formula": "Bi2GeSe4", "space_group": "R3m", "property": "band gap under pressure", "method": {"name": "r²SCAN+rVV10, from cells of slightly less and more volume with the shape and atoms relaxed, at 0 K", "program": "dft", "known_error": "In our tests of r²SCAN on nine mostly stiff crystals without moments, the gap's dE/d ln V was on average 1.0 eV from the measured one and its dE/dP 7 meV per GPa, though a soft crystal's error per GPa can be many times that."}, "notes": ["Its molecules, chains or layers are only weakly bound to one another, so the modulus, and any slope per GPa, is rough.", "The remaining notes are on the crystal's structure and ground state.", "Without spin–orbit coupling, the gap in r²SCAN+rVV10 of a compound of Pb, Bi or Po can be far wider than the real one, as it is in PbTe and Bi₂Te₃.", "With spin–orbit coupling a gap in r²SCAN+rVV10 is usually too narrow, so it needn't be nearer the real one than the gap without."], "caution": "Some of these results are doubtful; see the notes after them.", "structure": {"cell": {"a": 4.068, "c": 39.996}, "sites": [["Bi", "3a", 0, 0, 0], ["Bi", "3a", 0, 0, 0.4317], ["Ge", "3a", 0, 0, 0.5709], ["Se", "3a", 0, 0, 0.1378], ["Se", "3a", 0, 0, 0.2927], ["Se", "3a", 0, 0, 0.7147], ["Se", "3a", 0, 0, 0.8736]], "relaxed_in": "r²SCAN+rVV10", "starting_structure": "a calculated one, made by putting other elements into a structure from the Materials Project or the Crystallography Open Database and relaxing it with the learned potential PET-OMat"}, "values": {"gap_slope_with_pressure_meV_per_GPa": 36.0, "gap_slope_with_log_volume_eV": -1.12, "least_direct_gap_slope_with_log_volume_eV": -0.16, "hydrostatic_bulk_modulus_GPa": 31.2}, "ground_state": {"method": "r²SCAN+rVV10", "program": "dft", "energy_above_hull_meV_per_atom": 47, "band_gap_eV": 0.33, "band_gap_with_spin_orbit_eV": 0.0, "magnetic_order": "none"}, "notes_on_the_results": {"notes": ["With 1% less and more volume (steps of 0.01 in ln V), and the shape and atoms relaxed, the pressure changes by +0.33 and −0.30 GPa, which is a bulk modulus of 31.2 GPa. Each 1% of volume changes a by 0.15% and c by 0.71%.", "The r²SCAN+rVV10 gap changes by +12 meV when squeezed and by −10 meV when stretched, so dE/d ln V is −1.12 eV and dE/dP is 36.0 meV per GPa.", "The least direct gap changes by +3 meV when squeezed and by 0 meV when stretched, so its dE/d ln V is −0.16 eV and its dE/dP is 5.2 meV per GPa. The two sides differ, so that slope is rough.", "A slope of under 1 eV in the volume is within the method's error, so even its sign is unsure.", "Spin–orbit coupling closes the gap in r²SCAN+rVV10, so these values, which leave it out, may be far off.", "The remaining notes are on the crystal's structure and ground state.", "Another structure of this formula, one built by analogy with a form of PbBi₂Se₄, in space group R-3m, lies 20 meV per atom below the crystal."]}, "run_times": {"this_property": ["r²SCAN+rVV10 relaxation in a fixed cell, 5 runs (7 atoms, 256 k-points): from 8 s (1 step) to 19 s (5 steps) on 16 vCPUs (AMD EPYC), summing to 69 s.", "r²SCAN+rVV10 single point with band energies, 3 runs (7 atoms, 128 k-points, bands at 24 k-points): 11 to 19 s each on 4 vCPUs (AMD EPYC), summing to 49 s.", "Together these used 22 vCPU-minutes."]}}